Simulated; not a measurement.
{"formula": "Na2NiPtO4", "space_group": "P2/m", "property": "electric field gradients and quadrupole couplings", "method": {"name": "r²SCAN+U (U = 2.4 eV on Ni)", "program": "our DFT code", "known_error": "In our tests on 74 crystals, none a known magnet or with a U, 83 quadrupole couplings lay typically 10% from the measured ones, but small ones can be far off, and in four salts with nearly degenerate d orbitals Fe's Mössbauer splittings were mostly 1.6 to 3 times too large."}, "notes": ["The gradients are for atoms at rest. Vzz is the tensor's principal value of largest size. A coupling is the size of eQVzz/h, for the isotope's tabulated quadrupole moment Q (Stone, IAEA, INDC(NDS)-0833, 2021). A site's number counts its element's sites in the structure's order.", "Spin–orbit coupling is left out, which can move the gradients at and beside Pt. In our tests it moved some heavy elements' by next to nothing, and Bi's in Bi₂Se₃ by over half.", "The gradient at Ni is less sure than the known error says. In our repeats of gradients over 0.3 × 10²¹ V/m² that passed our other checks, our DFT code's and VASP's sizes differed by over a quarter at 17 of 48 sites of Ni and 12 of 44 of Ir, against 4% of all others.", "The gradients are those of the magnetic state, whose order, uneven filling of the orbitals or slight distortion can give a site a gradient or an asymmetry that the structure's symmetry forbids. Where it makes a site's atoms differ, the largest is given. An NQR line leaves out the hyperfine field of that order, which would split it.", "The remaining notes are on the crystal's structure and ground state.", "In our tests on oxides of divalent Mn or Ni, the gap in r²SCAN with a U was mostly too narrow, by up to 1.8 eV.", "r²SCAN+U can choose the wrong magnetic order, or give one to a crystal that really has none."], "values": {"sites": {"Na1": {"Vzz_1e21_V_per_m2": -0.71, "asymmetry": 0.5, "Vzz_axis": "at 19° to its shortest bond (to O)", "isotope": "23Na", "quadrupole_coupling_size_MHz": 1.78, "highest_NQR_line_MHz": 0.926}, "Na2": {"Vzz_1e21_V_per_m2": -0.97, "asymmetry": 0.63, "Vzz_axis": "at 59° to its shortest bond (to O)", "isotope": "23Na", "quadrupole_coupling_size_MHz": 2.44, "highest_NQR_line_MHz": 1.3}, "Ni": {"Vzz_1e21_V_per_m2": 4.82, "asymmetry": 0.02, "isotope": "61Ni", "quadrupole_coupling_size_MHz": 18.9, "highest_NQR_line_MHz": 9.45}, "Pt": {"Vzz_1e21_V_per_m2": null}, "O1": {"Vzz_1e21_V_per_m2": 11.1, "asymmetry": 0.18, "isotope": "17O", "quadrupole_coupling_size_MHz": 6.86, "highest_NQR_line_MHz": 2.04}, "O2": {"Vzz_1e21_V_per_m2": -11.2, "asymmetry": 0.49, "isotope": "17O", "quadrupole_coupling_size_MHz": 6.96, "highest_NQR_line_MHz": 2.0}}}, "structure": {"cell": {"a": 5.363, "b": 3.091, "c": 5.487, "beta": 109.02}, "sites": [["Na", "1a", 0, 0, 0], ["Na", "1e", 0.5, 0.5, 0], ["Ni", "1f", 0, 0.5, 0.5], ["Pt", "1g", 0.5, 0, 0.5], ["O", "2m", 0.2407, 0, 0.7043], ["O", "2n", 0.2776, 0.5, 0.2999]], "relaxed_in": "r²SCAN+U (U = 2.4 eV on Ni)", "starting_structure": "a calculated one from the Alexandria database"}, "ground_state": {"method": "r²SCAN+U", "program": "our DFT code", "energy_above_hull_meV_per_atom": 0, "magnetic_order": "antiferromagnetic"}, "notes_on_the_results": {"notes": ["In 10²¹ V/m², Vzz comes out as −19.1 (asymmetry 0.27) at Pt. That isn't given as a value, since it's what is left of large parts that cancel, on which our codes have disagreed."]}, "run_times": {"this_property": ["Our DFT code, r²SCAN+U single point with electric field gradients (16 atoms, 216 k-points, spin-polarised): 35 s on 16 vCPUs (Intel Xeon)."]}}